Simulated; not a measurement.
{"formula": "La2SiO4Se", "space_group": "Pbcm", "property": "point defect", "of": {"defect": "P on Si's site"}, "method": {"name": "r²SCAN supercell at one k-point, searched from several starting structures in PBEsol, corrected for its size, and set against HSE06's band edges", "program": "VASP 6.6.1, with our DFT code for the band edges and the permittivity, and pydefect 0.10.1 for the correction"}, "notes": ["Charges from +1 to −1 were calculated, in a supercell of 64 atoms whose images lie 9.7 Å apart. There, at one mean-value k-point, away from Γ, VASP relaxed ten defect structures with PBEsol, and then, with r²SCAN, the best at each charge that the defect held. A relaxation stops, often at its first step in the second functional, once it is predicted to gain under 4 meV more in the first or 8 meV in the second, and that gain is counted. One that runs out of steps may have up to 50 meV left. The size correction (after Kumagai and Oba) uses a static permittivity of 16 to 32 by axis.", "The remaining notes are on the crystal's structure and ground state.", "The gap in r²SCAN is typically 20 to 30% too narrow, by our tests."], "caution": "Some of these results are doubtful; see the notes after them.", "structure": {"cell": {"a": 6.303, "b": 7.346, "c": 11.221}, "sites": [["La", "4c", 0.1067, 0.25, 0], ["La", "4d", 0.3754, 0.5381, 0.25], ["Si", "4c", 0.6114, 0.25, 0], ["O", "8e", 0.2341, 0.5789, 0.0325], ["O", "8e", 0.4529, 0.2313, 0.6154], ["Se", "4d", 0.0803, 0.8989, 0.25]], "relaxed_in": "r²SCAN", "starting_structure": "a calculated one from the Materials Project"}, "values": {"host_band_gap_eV": 3.75, "stable_charges": [1, -1], "transition_levels": [{"charges": "+1/-1", "above_valence_band_eV": 2.41, "below_conduction_band_eV": 1.34}], "formation_energy_with_fermi_level_at_valence_band_top_eV": {"+1": -0.87, "-1": 3.96}, "formation_energy_with_fermi_level_in_mid_gap_eV": 1.01, "growth_for_these_energies": {"favours_the_defect": "most", "chemical_potentials_from_elements_at_0_K_eV": {"P": -0.13, "Si": -1.83}, "in_equilibrium_with": ["solid La₂O₂Se from the Materials Project", "solid LaPO₄ from the Materials Project", "solid La₂OSe₂ from the Materials Project", "solid LaPSe (structure by analogy)"]}}, "ground_state": {"method": "r²SCAN", "program": "our DFT code", "energy_above_hull_meV_per_atom": 0, "magnetic_order": "none"}, "notes_on_the_results": {"notes": ["Aligned by the mean electrostatic potential, HSE06's valence-band top lies 0.29 eV below r²SCAN's, and its conduction-band bottom 0.53 eV above r²SCAN's, whose gap is 2.93 eV with the supercell's settings. Unless it is said below, a deep level stays put while those edges move, so its depth changes by that edge's shift.", "The level (+1/−1) takes more than one electron at once (negative U), and there the charge 0 lies 0.67 eV higher with its electron self-trapped (and its self-interaction taken out).", "At a charge of +1, it has 4 O at 1.54 Å, where Si had 4 O at 1.64 Å. At a charge of −1, it has 3 O at 1.62 Å, where Si had 4 O at 1.64 Å (of which 1 O is now 2.85 Å away), and one O atom has moved 1.2 Å away from the defect's site.", "Much of the conduction-band bottom lies on La, whose 4f levels r²SCAN misplaces, so the defect's levels are less sure than usual.", "These further numbers aren't settled. The distortion that traps the electron costs 0.74 eV, so that its light would peak at 2.35 eV.", "With the Fermi level at the valence-band top, the formation energy is 2.22 eV at a charge of 0. By these runs that charge is never stable.", "O₂ is taken as no richer than at 1000 K and 1 bar, and all else is at 0 K. With the Fermi level less than 0.87 eV above the valence-band top its energy is below zero, so it would form until it had pushed the Fermi level back.", "Only the nearest neighbours are listed, so longer bonds may be left out. HSE06 often makes so wide a gap too narrow, by a few tenths of an eV or, in the widest, by over 2 eV, so levels may lie further from one edge or both than is given, and one just inside the true gap may be missed. The edges' error also passes into the formation energies of charged states, and of those with a shallow or localised carrier."], "on_the_method": {"known_error": "Twenty donors' levels were 0.15 eV from measured ones on average, but the seven deeper than 0.1 eV were 0.4 off and the worst 1.4; formation energies were 0.5 eV off for Schottky and Frenkel pairs, nearly all in halides, and a like calculation of neutral oxygen vacancies was 0.8 eV off."}}, "run_times": {"this_property": ["Our DFT code, r²SCAN single point (32 atoms, 16 k-points): 63 s on 4 vCPUs (AMD EPYC 7R43).", "Our DFT code, HSE06 single point (32 atoms, 16 k-points): 3.7 min on 16 vCPUs (Intel Xeon).", "Our DFT code, r²SCAN single point with band energies (32 atoms, 54 k-points, bands at 4 k-points): 17 s on 16 vCPUs (Intel Xeon).", "Our DFT code, r²SCAN DFPT Γ-point phonons, permittivity and Born charges with their ground state (32 atoms, 36 k-points, further k-points of its own for the field's response): 3.6 min on 16 vCPUs (AMD EPYC).", "pydefect, finite-size charge corrections, 19 runs: 2 to 4 s each on 4 vCPUs (AMD EPYC), summing to 52 s.", "Its runs, timed or not, include those on the perfect crystal, and any on an element, but not those behind its hull of competing phases."]}}